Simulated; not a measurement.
{"formula": "Sr3LaTa3O12", "space_group": "R3m", "property": "lattice thermal conductivity", "of": {"temperature_K": 300}, "method": {"name": "harmonic phonons by finite displacements in r²SCAN", "program": "Our DFT code for the forces and phonopy 4.13 for the interpolation, with our own scripts for the force constants and sums", "known_error": "In our tests of r²SCAN, 11 of 136 crystals with a measured structure had an imaginary mode, and in 7 crystals whose lowest mode was at 20i to 73i cm⁻¹, VASP's lay within 9 cm⁻¹ of it."}, "notes": ["The values leave out spin–orbit coupling.", "The remaining notes are on the crystal's structure and ground state.", "In a wide-gap oxide of Ti, V, Nb, Ta, Mo or W, the gap in r²SCAN is typically 0 to 15% below the measured edge of absorption, by our tests.", "With spin–orbit coupling a gap in r²SCAN is usually too narrow, so it needn't be nearer the real one than the gap without."], "caution": "Some of these results are doubtful; see the notes after them.", "values": {"conductivity_W_per_m_K": null}, "structure": {"cell": {"a": 5.638, "c": 27.169}, "sites": [["Sr", "3a", 0, 0, 0], ["Sr", "3a", 0, 0, 0.1495], ["Sr", "3a", 0, 0, 0.5722], ["La", "3a", 0, 0, 0.4277], ["Ta", "3a", 0, 0, 0.2852], ["Ta", "3a", 0, 0, 0.7091], ["Ta", "3a", 0, 0, 0.8616], ["O", "9b", 0.1628, 0.8372, 0.4951], ["O", "9b", 0.1663, 0.8337, 0.9103], ["O", "9b", 0.1666, 0.8334, 0.3261], ["O", "9b", 0.1693, 0.8307, 0.7418]], "relaxed_in": "r²SCAN", "starting_structure": "a calculated one from the Materials Project"}, "ground_state": {"method": "r²SCAN", "program": "our DFT code", "energy_above_hull_meV_per_atom": 33, "magnetic_order": "none"}, "notes_on_the_results": {"notes": ["No conductivity was calculated, since the Boltzmann equation needs every phonon to be real.", "There are imaginary modes at 4 of the 4 wavevectors that were calculated. The lowest calculated mode is 168i cm⁻¹ at Γ. It has 100% of its kinetic energy on O, and moves the atoms mostly perpendicular to c. O moves furthest. So the crystal would distort at 0 K, unless zero-point motion prevents it. Heat can make such a structure stable, which harmonic phonons can't show."]}, "run_times": {"this_property": ["Our DFT code, r²SCAN single point, 31 runs (19 atoms, 32 k-points): 8 to 18 s each on 4 vCPUs (AMD EPYC), summing to 6.0 min.", "Our DFT code, r²SCAN single point, 83 runs (38 atoms, 16 k-points): 9 to 19 s each on 16 vCPUs (AMD EPYC), summing to 19 min.", "Our DFT code, r²SCAN DFPT permittivity and Born charges with their ground state (19 atoms, 32 k-points, further k-points of its own for the field's response): 14 s on 16 vCPUs (AMD EPYC).", "phonopy, phonon spectrum and thermal properties from given force constants (19 atoms): 17 s on 4 vCPUs (Intel Xeon).", "phonopy, phonon density of states from given force constants (19 atoms): 8 s on 4 vCPUs (Intel Xeon).", "Together these used 5.6 vCPU-hours."]}}